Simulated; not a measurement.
{"formula": "BaSr5Mg6", "space_group": "Cmmm", "property": "orbital make-up of the electronic states", "method": {"name": "r²SCAN, with Löwdin's projections of the states", "program": "our DFT code", "known_error": "In our tests on 61 crystals, our DFT code and VASP agreed within 0.05 eV on a centre and 1 point on a share nine times in ten, but another choice of orbitals often changes a share by 10 to 60% of itself, and typically moves a centre by 0.1 eV, or by 0.3 for an early metal's d and 0.7 for a metal's p."}, "notes": ["Our DFT code projects the states on free atoms' orbitals, made orthogonal by Löwdin's method, and our own script averages over energy, so counts and shares are approximate.", "A shell's centre is the mean energy of the middle 80% of its filled states, over all its element's atoms, and its marks are the means around their 10% and 90% points. Its count includes its share of the bonds, so a formally empty shell has one too.", "Energies are from the Fermi level, and states are counted down to −17 eV. A shell may have gaps between its marks, so its centre is a mean and needn't be a level. Weight in a distant band can pull a mark far out, and the centre too.", "Densities of states are of both spins, and are converged to about 5%, except beside narrow peaks and in dips. Those at the Fermi level are averaged over about 0.1 eV, so beside a steep edge they take in its tail.", "The empty d shells of Ba and Sr are projected on for the shares, and not for the counts.", "The d shells of Ba and Sr are wide enough to take in part of the neighbours' states, so their weight at the Fermi level can be too high.", "These states are calculated without spin–orbit coupling, which would split Ba 5p."], "caution": "Some of these results are doubtful; see the notes after them.", "values": {"filled_shells": {"Ba 5p": {"electrons_per_atom": 6.0, "centre_eV": -14.06, "lower_mark_eV": -14.1, "upper_mark_eV": -14.0}}, "states_at_the_fermi_level_per_eV_per_atom": 0.87, "mean_states_per_eV_per_atom_in_ranges_from_the_fermi_level": {"−1.5 to 0 eV": 0.63, "−0.3 to 0 eV": 0.87, "0 to 0.3 eV": 0.82, "0 to 1.5 eV": 0.69}, "shares_at_the_fermi_level_percent": {"Sr 4d": 49, "Ba 5d": 12, "the rest": 40}, "states_at_the_fermi_level_per_eV_per_atom_of_its_element": {"Ba 5d": 1.25, "Sr 4d": 1.02}}, "structure": {"cell": {"a": 5.98, "b": 17.928, "c": 8.449}, "sites": [["Ba", "2a", 0, 0, 0], ["Sr", "2d", 0, 0, 0.5], ["Sr", "4i", 0, 0.3332, 0], ["Sr", "4j", 0, 0.3351, 0.5], ["Mg", "4l", 0, 0.5, 0.256], ["Mg", "8n", 0, 0.1698, 0.2555]], "relaxed_in": "r²SCAN", "starting_structure": "a calculated one from the Alexandria database"}, "ground_state": {"method": "r²SCAN", "program": "our DFT code", "energy_above_hull_meV_per_atom": 42, "magnetic_order": "none"}, "notes_on_the_results": {"notes": ["Within 1.5 eV of the Fermi level the density of states, per eV and atom and averaged over about 0.1 eV, is highest (1.11) at −0.40 eV. It stays above half of that from −0.72 to +1.18 eV. Within 1.5 eV of the Fermi level it is lowest (0.29) at the lower end of that range.", "The rest of the states lies in shells that aren't named, such as most elements' outer s, or in no orbital, as between the atoms. At the Fermi level it is so large that the named shells are a poor description. Most metals' empty p shells aren't projected on, so their neighbours' counts and shares take in part of that weight."]}, "run_times": {"this_property": ["Our DFT code, r²SCAN single point with density of states, 2 runs (12 atoms, 180 k-points, 1,152-point k-mesh for the density of states): 53 to 59 s each on 16 vCPUs (AMD EPYC).", "Of these, the runs added for the analysis of the shells (methods run: r²SCAN) used 14 vCPU-minutes.", "Of these, the runs added for the analysis of the Fermi level (methods run: r²SCAN) used 16 vCPU-minutes.", "A calculation may also rest on runs that weren't added for it."]}}